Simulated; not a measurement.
{"formula": "Rh3Ga5", "space_group": "P-1", "property": "surface energy and work function", "of": {"face": "(0 1 0)", "termination": "Ga, with Ga at 0.29 Å and RhGa at 0.51 Å beneath it as cut"}, "method": {"name": "r²SCAN on a slab", "program": "dft"}, "notes": ["The slab is bare and stoichiometric. A learned potential (PET-OMat) chose its cut and starting positions, from which r²SCAN relaxed it."], "caution": "Some of these results are doubtful; see the notes after them.", "structure": {"cell": {"a": 4.967, "b": 6.655, "c": 7.898, "alpha": 100.95, "beta": 104.69, "gamma": 101.42}, "sites": [["Rh", "2i", 0.0452, 0.3042, 0.4224], ["Rh", "2i", 0.1355, 0.3271, 0.0499], ["Rh", "2i", 0.3486, 0.0136, 0.2244], ["Ga", "2i", 0.0503, 0.6402, 0.2727], ["Ga", "2i", 0.1809, 0.9737, 0.8726], ["Ga", "2i", 0.273, 0.0392, 0.5355], ["Ga", "2i", 0.4149, 0.6781, 0.0478], ["Ga", "2i", 0.4595, 0.5948, 0.6524]], "relaxed_in": "r²SCAN", "starting_structure": "a calculated one from the Materials Project", "slab": {"atoms": 32, "thickness_A": 12.6, "surface_cell": {"a": 4.97, "b": 7.9, "gamma": 75.3}}}, "values": {"surface_energy_J_per_m2": null, "work_function_eV": null}, "ground_state": {"method": "r²SCAN", "program": "dft", "energy_above_hull_meV_per_atom": 0, "magnetic_order": "none"}, "notes_on_the_results": {"notes": ["More than 3.5 Å below the face, neighbouring atoms move 0.5 Å against each other as the slab relaxes, so it may no longer be a piece of this crystal. So its figures are unreliable, and none is given as a value.", "The cut breaks 26.4 Ga–Ga (2.66 to 3.26 Å), 21.1 Rh–Ga (2.48 to 2.72 Å) and 5.3 Rh–Rh (2.83 to 3.02 Å) bonds per nm², for the two new faces together.", "The remaining notes are on the crystal's structure and ground state.", "Learned potentials relaxed some other structures of this formula and put them higher, and DFT didn't calculate them, so one may still be lower."], "on_the_method": {"known_error": "None applies, since it gives no value."}}, "run_times": {"this_property": ["The learned potential PET-OMat, first guess at the structure, which DFT may not use (16 atoms): 11 s on 4 vCPUs (AMD EPYC).", "The learned potential PET-OMat, screening and relaxations of candidate slabs, 4 runs (at most 112 atoms): from 59 s (1 face) to 4.4 min (14 faces) on 16 vCPUs (AMD EPYC), summing to 7.7 min.", "r²SCAN relaxation in a fixed cell, 5 runs (cell with vacuum): from 43 s (32 atoms, 40 k-points, 6 steps) to 3.5 min (64 atoms, 24 k-points, 5 steps) on 16 vCPUs (AMD EPYC), summing to 7.4 min.", "r²SCAN single point, 9 runs: from 45 s (16 atoms, 924 k-points) to 4.2 min (64 atoms, 54 k-points, cell with vacuum) on 16 vCPUs (AMD EPYC), summing to 14 min.", "Together these used 7.7 vCPU-hours.", "These runs were for 5 cuts of its faces together."]}}